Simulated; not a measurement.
{"title": "Cl* + H* → HCl(g), at the two atoms of one dimer (Si–Cl and C–H) on otherwise H-covered Si(001)-2×1", "sort": "recombinative desorption", "process": "epitaxy on Si from the vapour, or its doping, pretreatment or contamination", "equation": "Cl* + H* → HCl(g)", "surface": "H-covered Si(001)-2×1: rows of dimers, eight to a cell. Each dangling bond bears H, except at the reacting site. The site is the two atoms of one dimer (Si and C), of which the first bears Cl and the second H. In the equation, * marks a group on the surface.", "series": [{"series": "recombinative desorption, as the site's atoms change (reaction: Cl* + H* → HCl(g); crystal: Si; face: (001)-2×1; cover of the other sites: H; site: the two atoms of one dimer)", "what_changes": "the site's atoms", "here": "at the two atoms of one dimer (Si–Cl and C–H)"}, {"series": "recombinative desorption, as the reaction changes (crystal: Si; face: (001)-2×1; cover of the other sites: H; site: the two atoms of one dimer; site's atoms: Si and C)", "what_changes": "the reaction", "here": "Cl* + H* → HCl(g), at the two atoms of one dimer (Si–Cl and C–H)"}, {"series": "recombinative desorption, as the cover of the other sites changes (reaction: Cl* + H* → HCl(g); crystal: Si; face: (001)-2×1; at the two atoms of one dimer (Si–Cl and C–H))", "what_changes": "the cover of the other sites", "here": "H"}, {"series": "recombinative desorption, as the site changes (reaction: Cl* + H* → HCl(g); crystal: Si; face: (001)-2×1; cover of the other sites: H; site's atoms: Si and C)", "what_changes": "the site", "here": "at the two atoms of one dimer (Si–Cl and C–H)"}], "method": {"slab": "The slab has 7 atomic layers, and was built at the bulk's r²SCAN+rVV10 lattice constants. Its lowest two layers are held, as is the underside's ending of H. The top's reconstruction and cover were chosen, and weren't tested against others. For this record DFT relaxed all but the 64 held atoms of the slab's 160 (Si₁₁₁CH₄₇Cl), in a periodic cell of 15.37 by 15.37 Å at 90° (2.36 nm²) that is 25 Å high.", "dft": "Plane-wave PAW DFT in our DFT code, with a cutoff of 510 eV (around which the plane waves fade out), the single k-point (0.25, 0.25), Gaussian smearing of 0.02 eV and a dipole correction. Each gas is one molecule in a box, at the same cutoff. Structures were converged on r²SCAN+rVV10's own forces, to 0.03 eV/Å unless a doubt says otherwise, by our optimiser, in which a learned potential only chooses the next point. Each energy is then a single point with a search for lower electronic states, magnetic ones included. The values in HSE06-D3(BJ), rev-vdW-DF2, RPBE and ωB97M-V are such single points on r²SCAN+rVV10's structures, and not those methods' own minima or saddles. RPBE has no dispersion term, so can put a state that dispersion binds, as it does a large adsorbed molecule, far too high.", "search": "Paths were searched with the potential PET-MAD (PET-MAD-S 1.6, learned from r²SCAN without spin), with D3(BJ) added. From 3 choices of reacting atoms it relaxed 95 poses with the bonds half made, tried to climb from 3 of them to saddles, and drove the bonds from 10 other starts, and found 10 paths, repeats included. 2 of the lowest paths were then tried in DFT. The record gives one that runs downhill from the gas if there is one, and otherwise the lowest, preferring those without side reactions. Each saddle has a negative curvature in DFT, and was followed down on both sides. A lower path, or another reaction altogether, may exist.", "clusters": "A value “on a cluster” is the slab's in ωB97M-V, plus the named method's less ωB97M-V's on CH13ClSi8, which is cut from each structure around the reacting atoms, with H on its 12 cut bonds. A gas is its own cluster. Those runs are our DFT code's, all-electron and scalar-relativistic, with the functionals in x2c-TZVPPall with added diffuse functions, and with no counterpoise correction. CCSD(T) is on restricted Hartree–Fock orbitals, with a frozen core and frozen natural orbitals, in x2c-TZVPPall, and MP2 adds the step to x2c-QZVPPall with diffuse functions, without extrapolating. Whatever the cluster leaves out, such as most of a molecule's binding by dispersion, stays the hybrid's. As a test of the cut, the change from r²SCAN+rVV10 to ωB97M-V in the barrier differs by 0.03 eV between cluster and slab, or 1% of that value.", "zero_point_terms": "They are harmonic, from the vibrations of 8 atoms at and around the reacting bonds, with all the others held. Each is for r²SCAN+rVV10's own states, and needn't suit a method whose value is between others."}, "known_errors": ["This sort of step missed our check against measurements. Against 6 measured barriers to the desorption of H₂ from Si, Ge and diamond, and of HCl and HBr from Ge, with zero-point terms added and the lowest of our mechanisms for each, r²SCAN+rVV10 was off by 0.33 eV on average (15% of their mean size), and too high in 4. On the same structures the error was 0.34 eV (15%) in HSE06-D3(BJ), 0.43 eV (19%) in rev-vdW-DF2, 0.49 eV (21%) in RPBE. Of 8 differences over 0.3 eV between those cases, r²SCAN+rVV10 had the right sign in 8, and was off by 0.63 eV (39%) on average. Most of the references rest on desorption peaks with an assumed prefactor, and are uncertain by about 15%. The largest misses, on diamond, are each for one mechanism. ", "In 94 random steps of this kind, a second search with two to four times the tries found a path more than 0.1 eV lower, or one with no barrier, in 6, where barriers averaged 1.0 eV. Six slower ones hadn't ended, and neither search can find a mechanism that wasn't among its routes.", "On our structures, mostly of non-metals, VASP's single points repeated 133 of r²SCAN+rVV10's barriers to 0.008 eV on average (1% of their mean size), and 159 reaction energies to 0.012 eV (1%). A finer k-mesh moved such values by under 0.01 eV on average (under 1%), and by 0.17 eV at most.", "Energies are electronic ones, extrapolated to no smearing, with no zero-point, thermal or entropy terms and no spin–orbit coupling. They hold for this slab and coverage, and the slab's size wasn't varied for this case."], "reacting_bonds": {"site_and_mechanism": "the two groups join and leave", "bonds_to_form": ["Cl160–H159"], "bonds_to_break": ["C12–H159"], "pairs_that_the_search_drew_together": ["C12–Cl160"], "bonds_free_to_break_or_stay": ["Si11–Cl160"]}, "outcome": "One saddle was found on the path. The path's largest rise is from the surface before the step to the products apart.", "values": [{"quantity": "barrier", "definition": "The energy of the saddle less that of the surface before the step.", "eV": {"r²SCAN+rVV10": 2.93, "CCSD(T) on a cluster": 3.16, "HSE06-D3(BJ)": 2.98, "rev-vdW-DF2": 2.72, "RPBE": 2.68, "ωB97M-V": 3.22}, "agreement": "The slab's 4 methods with dispersion span 0.50 eV, or 17% of r²SCAN+rVV10's value.", "zero_point_term_to_add_eV": {"r²SCAN+rVV10": -0.19}}, {"quantity": "reverse barrier", "definition": "The energy of the saddle less that of the path's end.", "eV": {"r²SCAN+rVV10": 0.11, "CCSD(T) on a cluster": 0.28, "HSE06-D3(BJ)": 0.14, "rev-vdW-DF2": 0.11, "RPBE": 0.04, "ωB97M-V": 0.2}, "agreement": "The slab's 4 methods with dispersion span 0.09 eV, or 82% of r²SCAN+rVV10's value.", "zero_point_term_to_add_eV": {"r²SCAN+rVV10": -0.06}}, {"quantity": "largest rise", "definition": "Each method's own largest rise from one state to a later one, between the reactants and the products, among the states that it calculated. In r²SCAN+rVV10 it's from the surface before the step to the products apart.", "eV": {"r²SCAN+rVV10": 3.21, "CCSD(T) on a cluster": 3.16, "HSE06-D3(BJ)": 3.29, "rev-vdW-DF2": 3.0, "RPBE": 2.7, "ωB97M-V": 3.34}, "agreement": "The slab's 4 methods with dispersion span 0.34 eV, or 11% of r²SCAN+rVV10's value.", "zero_point_term_to_add_eV": {"r²SCAN+rVV10": -0.15}}, {"quantity": "reaction energy", "definition": "The energy of the products apart less that of the surface before the step. It's negative where the step releases energy. The surface after is the lowest of 3 relaxed forms.", "eV": {"r²SCAN+rVV10": 3.21, "CCSD(T) on a cluster": 3.16, "HSE06-D3(BJ)": 3.29, "rev-vdW-DF2": 3.0, "RPBE": 2.7, "ωB97M-V": 3.34}, "agreement": "The slab's 4 methods with dispersion agree on the sign, and span 0.34 eV, or 11% of r²SCAN+rVV10's value. RPBE, without dispersion, has the same sign as r²SCAN+rVV10.", "zero_point_term_to_add_eV": {"r²SCAN+rVV10": -0.15}}, {"quantity": "reaction energy before anything leaves", "definition": "The energy of the path's end less that of the surface before the step.", "eV": {"r²SCAN+rVV10": 2.82, "CCSD(T) on a cluster": 2.88, "HSE06-D3(BJ)": 2.84, "rev-vdW-DF2": 2.61, "RPBE": 2.64, "ωB97M-V": 3.01}, "agreement": "The slab's 4 methods with dispersion agree on the sign, and span 0.40 eV, or 14% of r²SCAN+rVV10's value. RPBE, without dispersion, has the same sign as r²SCAN+rVV10.", "zero_point_term_to_add_eV": {"r²SCAN+rVV10": -0.13}}, {"quantity": "desorption energy of what leaves", "definition": "The energy of the products apart less that of the path's end. It includes the surface's relaxation afterwards, and no barrier to it was searched for.", "eV": {"r²SCAN+rVV10": 0.4, "CCSD(T) on a cluster": 0.28, "HSE06-D3(BJ)": 0.44, "rev-vdW-DF2": 0.4, "RPBE": 0.06, "ωB97M-V": 0.33}, "agreement": "The slab's 4 methods with dispersion agree on the sign, and span 0.11 eV, or 27% of r²SCAN+rVV10's value. RPBE, without dispersion, has the same sign as r²SCAN+rVV10.", "zero_point_term_to_add_eV": {"r²SCAN+rVV10": -0.02}}], "rate_constants": {"about": "log₁₀ of rates in s⁻¹ over one saddle at one site, by harmonic transition-state theory. Each takes its method's energies, and r²SCAN+rVV10's quantum vibrations of the atoms that the zero-point terms cover, with those under 50 cm⁻¹ raised to that. The spread is that of the methods with dispersion. It isn't the whole error, since tunnelling, other paths, anharmonic motion and the other atoms' entropy are left out. None is given where a barrier is too low for the theory, or from a molecule that the method binds by under 3kT. They haven't been checked against measurements, and aren't rates of growth or etching.", "tables": [{"of": "From the surface before the step over the saddle. The products lie above this saddle, so the whole step can be far slower.", "rates": [{"celsius": 400, "log10_per_second": {"r²SCAN+rVV10": -6.8, "CCSD(T) on a cluster": -8.5, "HSE06-D3(BJ)": -7.2, "rev-vdW-DF2": -5.2, "RPBE": -4.9, "ωB97M-V": -8.9}, "spread_in_decades": 3.7}, {"celsius": 600, "log10_per_second": {"r²SCAN+rVV10": -2.0, "CCSD(T) on a cluster": -3.3, "HSE06-D3(BJ)": -2.3, "rev-vdW-DF2": -0.7, "RPBE": -0.5, "ωB97M-V": -3.6}, "spread_in_decades": 2.9}, {"celsius": 800, "log10_per_second": {"r²SCAN+rVV10": 1.1, "CCSD(T) on a cluster": 0.0, "HSE06-D3(BJ)": 0.8, "rev-vdW-DF2": 2.1, "RPBE": 2.2, "ωB97M-V": -0.3}, "spread_in_decades": 2.4}, {"celsius": 1000, "log10_per_second": {"r²SCAN+rVV10": 3.2, "CCSD(T) on a cluster": 2.2, "HSE06-D3(BJ)": 3.0, "rev-vdW-DF2": 4.0, "RPBE": 4.1, "ωB97M-V": 2.0}, "spread_in_decades": 2.0}]}, {"of": "Backwards from the path's end over the saddle. The molecule can desorb instead, so this doesn't rank gases by how readily they react.", "rates": [{"celsius": 400, "log10_per_second": {"r²SCAN+rVV10": 12.2, "CCSD(T) on a cluster": 11.0, "HSE06-D3(BJ)": 12.0, "rev-vdW-DF2": null, "RPBE": null, "ωB97M-V": 11.6}}, {"celsius": 600, "log10_per_second": {"r²SCAN+rVV10": null, "CCSD(T) on a cluster": 11.4, "HSE06-D3(BJ)": 12.2, "rev-vdW-DF2": null, "RPBE": null, "ωB97M-V": 11.8}}, {"celsius": 800, "log10_per_second": {"r²SCAN+rVV10": null, "CCSD(T) on a cluster": null, "HSE06-D3(BJ)": 12.3, "rev-vdW-DF2": null, "RPBE": null, "ωB97M-V": 12.0}}, {"celsius": 1000, "log10_per_second": {"r²SCAN+rVV10": null, "CCSD(T) on a cluster": null, "HSE06-D3(BJ)": 12.4, "rev-vdW-DF2": null, "RPBE": null, "ωB97M-V": null}}]}]}, "states": {"about": "All of these are r²SCAN+rVV10's, unless a key names another method. An atom's number is its place in the cell, and a bonded neighbour is any atom within about 1.3 times the sum of the covalent radii, which at a saddle can be a mere contact. Energies count from the surface before the step, with any arriving gas far away. An imaginary wavenumber is from DFT's curvature along a direction that the optimiser's model gave, so its size is a lower limit. Stiff vibrations are the harmonic ones above 1300 cm⁻¹, of the atoms around the reacting bonds alone. Bader's charges are left out where their basins were doubtful, and on a slab with covalent bonds between like atoms, where their signs can mislead. Löwdin's are on another scale, and are too positive by the electrons that their orbitals miss, as their mean shows. A slab's gap and edges are those of the whole thin slab at its k-points, surface states and underside included, so they aren't the material's own. Those points omit Γ, so they can overstate even the slab's gap, and serve only to compare states. Where a molecule has no bound empty level, its LUMO is a state of its box. The dipole is the whole cell's, and is positive where its positive end is on top.", "in_order": [{"state": "the surface before the step", "is": "a minimum", "energy_eV": 0.0, "lengths_Å": {"Cl160–H159": 2.94, "C12–H159": 1.1, "C12–Cl160": 3.22, "Si11–Cl160": 2.09}, "stiff_vibrations_per_cm": [3016], "bonded_neighbours_Å": {"Si11": "C12 1.97, Cl160 2.09, Si23 2.38, Si27 2.38", "C12": "H159 1.10, Si28 1.96, Si24 1.96, Si11 1.97", "H159": "C12 1.10", "Cl160": "Si11 2.09"}, "loewdin_charges_e": {"Si11": 0.63, "C12": -0.82, "H159": 0.23, "Cl160": -0.26, "mean of all atoms": 0.04}, "gap_eV": {"r²SCAN+rVV10": 1.89, "HSE06-D3(BJ)": 2.35}, "band_edges_from_the_vacuum_eV": {"r²SCAN+rVV10": {"highest_filled": -5.43, "lowest_empty": -3.54}, "HSE06-D3(BJ)": {"highest_filled": -5.69, "lowest_empty": -3.34}}, "dipole_e_Å": 0.11}, {"state": "the path's start", "is": "a minimum", "energy_eV": 0.0, "lengths_Å": {"Cl160–H159": 2.93, "C12–H159": 1.1, "C12–Cl160": 3.22, "Si11–Cl160": 2.09}}, {"state": "the saddle", "is": "a saddle", "energy_eV": 2.93, "lengths_Å": {"Cl160–H159": 1.49, "C12–H159": 1.49, "C12–Cl160": 2.96, "Si11–Cl160": 3.48}, "angles_deg": {"C12–H159–Cl160": 169, "Si11–Cl160–H159": 37}, "imaginary_wavenumber_per_cm": 571, "bonded_neighbours_Å": {"Si11": "C12 1.83, Si23 2.33, Si27 2.33", "C12": "Si11 1.83, Si24 1.91, Si28 1.91", "H159": "Cl160 1.49", "Cl160": "H159 1.49"}, "loewdin_charges_e": {"Si11": 0.59, "C12": -0.87, "H159": 0.22, "Cl160": -0.41, "mean of all atoms": 0.04}, "gap_eV": {"r²SCAN+rVV10": 1.41, "HSE06-D3(BJ)": 1.89}, "dipole_e_Å": -0.34}, {"state": "the path's end", "is": "a minimum", "energy_eV": 2.82, "lengths_Å": {"Cl160–H159": 1.36, "C12–H159": 1.76, "C12–Cl160": 3.11, "Si11–Cl160": 4.41}, "stiff_vibrations_per_cm": [1840], "bonded_neighbours_Å": {"Si11": "C12 1.81, Si27 2.34, Si23 2.34", "C12": "Si11 1.81, Si24 1.91, Si28 1.91", "H159": "Cl160 1.36", "Cl160": "H159 1.36"}, "loewdin_charges_e": {"Si11": 0.51, "C12": -0.86, "H159": 0.23, "Cl160": -0.29, "mean of all atoms": 0.04}, "gap_eV": {"r²SCAN+rVV10": 1.47, "HSE06-D3(BJ)": 1.94}, "dipole_e_Å": -0.04}, {"state": "the surface after the step", "is": "a minimum", "bonded_neighbours_Å": {"Si11": "C12 1.79, Si23 2.34, Si27 2.34", "C12": "Si11 1.79, Si28 1.89, Si24 1.89"}, "loewdin_charges_e": {"Si11": 0.46, "C12": -0.83, "mean of all atoms": 0.04}, "gap_eV": {"r²SCAN+rVV10": 1.52, "HSE06-D3(BJ)": 1.98}, "band_edges_from_the_vacuum_eV": {"r²SCAN+rVV10": {"highest_filled": -5.18, "lowest_empty": -3.66}, "HSE06-D3(BJ)": {"highest_filled": -5.4, "lowest_empty": -3.42}}, "dipole_e_Å": 0.22}, {"state": "the leaving gas", "is": "a molecule of HCl", "lengths_Å": {"Cl160–H159": 1.28}, "stiff_vibrations_per_cm": [2972], "bonded_neighbours_Å": {"H159": "Cl160 1.28", "Cl160": "H159 1.28"}, "loewdin_charges_e": {"H159": 0.28, "Cl160": -0.19, "mean of all atoms": 0.05}, "homo_lumo_gap_eV": {"r²SCAN+rVV10": 7.77, "HSE06-D3(BJ)": 8.29}}]}, "structures": {"about": "Positions in Å of the reacting groups and the atoms that hold them, with the vacuum along +z. The slab is periodic in its plane, so two bonded atoms may be printed a cell apart. The minima and saddles are r²SCAN+rVV10's.", "the path's start": "Si11 8.81 7.69 14.78; C12 10.77 7.69 14.58; Si23 7.85 5.78 13.74; Si24 11.33 6.00 13.74; Si27 7.85 9.60 13.74; Si28 11.33 9.37 13.74; H159 11.14 7.69 15.61; Cl160 8.48 7.69 16.84", "the saddle": "Si11 8.89 7.69 14.32; C12 10.72 7.69 14.42; Si23 7.83 5.70 13.73; Si24 11.34 6.00 13.77; Si27 7.83 9.68 13.73; Si28 11.34 9.37 13.76; H159 10.76 7.79 15.91; Cl160 10.54 7.98 17.37", "the path's end": "Si11 8.90 7.69 14.37; C12 10.70 7.69 14.38; Si23 7.83 5.71 13.74; Si24 11.33 6.00 13.76; Si27 7.83 9.67 13.74; Si28 11.33 9.38 13.75; H159 11.59 7.71 15.90; Cl160 12.51 7.72 16.90"}, "run_times": ["relaxations with the learned potential PET-MAD and D3(BJ) (160 atoms): 63 s on 8 vCPUs (AMD EPYC).", "search for the step's paths with the learned potential PET-MAD and D3(BJ) (160 atoms): 2,571 s on 16 vCPUs (AMD EPYC).", "r²SCAN+rVV10 relaxation in our DFT code, with the learned potential PET-MAD choosing the steps, 4 runs (158 to 160 atoms): 87 to 152 s each on 16 vCPUs (AMD EPYC).", "r²SCAN+rVV10 single point in our DFT code, with a search for lower electronic states, 8 runs (158 to 160 atoms): 128 to 405 s each on 16 vCPUs (AMD EPYC, Intel Xeon).", "r²SCAN+rVV10 search for saddles and their ends in our DFT code, with the learned potential PET-MAD choosing the steps (160 atoms): 2,432 s on 16 vCPUs (AMD EPYC).", "r²SCAN+rVV10 relaxation of a molecule in our DFT code, with the learned potential PET-MAD choosing the steps (2 atoms): 21 s on 8 vCPUs (AMD EPYC).", "r²SCAN+rVV10 single point of a molecule in our DFT code, with a search for lower electronic states (2 atoms): 21 s on 8 vCPUs (AMD EPYC).", "rev-vdW-DF2 single point of a molecule in our DFT code, with a search for lower electronic states (2 atoms): 18 s on 8 vCPUs (AMD EPYC).", "RPBE single point of a molecule in our DFT code, with a search for lower electronic states (2 atoms): 11 s on 8 vCPUs (AMD EPYC).", "HSE06-D3(BJ) single point of a molecule in our DFT code, with a search for lower electronic states (2 atoms): 17 s on 8 vCPUs (AMD EPYC).", "ωB97M-V single point of a molecule in our DFT code, with a search for lower electronic states (2 atoms): 44 s on 8 vCPUs (AMD EPYC).", "rev-vdW-DF2 single point in our DFT code, with a search for lower electronic states (160 atoms): 100 s on 16 vCPUs (Intel Xeon).", "RPBE single point in our DFT code, with a search for lower electronic states (160 atoms): 106 s on 16 vCPUs (AMD EPYC).", "HSE06-D3(BJ) single point in our DFT code, with a search for lower electronic states (160 atoms): 23 s on one H200.", "ωB97M-V single point in our DFT code, with a search for lower electronic states (160 atoms): 71 s on one H200.", "rev-vdW-DF2 single points on 3 structures in our DFT code, with a search for lower electronic states (160 atoms): 282 s on 16 vCPUs (AMD EPYC).", "RPBE single points on 3 structures in our DFT code, with a search for lower electronic states (160 atoms): 419 s on 16 vCPUs (Intel Xeon).", "HSE06-D3(BJ) single points on 3 structures in our DFT code, with a search for lower electronic states (160 atoms): 56 s on one H200.", "ωB97M-V single points on 3 structures in our DFT code, with a search for lower electronic states (160 atoms): 192 s on one H200.", "r²SCAN+rVV10 force constants by finite differences in our DFT code, 4 runs (158 to 160 atoms): 686 to 1,085 s each on 16 vCPUs (AMD EPYC, Intel Xeon).", "r²SCAN+rVV10 force constants by finite differences in our DFT code (2 atoms): 35 s on 8 vCPUs (AMD EPYC).", "single points of a molecule or a capped cluster in HSE06-D3(BJ), ωB97M-V, r²SCAN+rVV10, in a triple-zeta basis, in our DFT code, 5 runs (2 to 23 atoms): 6 to 80 s each on 8 vCPUs (Intel Xeon).", "CCSD(T) of a molecule or a capped cluster in a triple-zeta basis, with MP2 in a quadruple-zeta one, in our DFT code, 4 runs (21 to 23 atoms): 109 to 153 s each on 32 vCPUs (AMD EPYC, Intel Xeon).", "CCSD(T) of a molecule or a capped cluster in a triple-zeta basis, with MP2 in a quadruple-zeta one, in our DFT code (2 atoms): 7 s on 8 vCPUs (Intel Xeon)."]}